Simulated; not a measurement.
{"formula": "I", "space_group": "Cmce", "property": "sound speeds, the Debye temperature, and rough estimates of the thermal conductivity", "method": {"name": "Christoffel's equation for sound, starting from the crystal as relaxed in revTPSS", "program": "VASP 6.6.1", "run_in": "revTPSS", "by_quantity": ["Debye temperature, longitudinal speed of sound, transverse speed of sound: revTPSS, from the elastic constants"], "in_general": "The elastic constants, from strained cells in the ground state's own method, give the speeds and the Debye temperature. Cahill's model gives the conductivity of a glass, and Slack's formula a rough one for the crystal, with no scattering calculated and the anharmonicity guessed from Poisson's ratio. In our test on 51 measured crystals, with r²SCAN's elastic constants, Slack's was typically off by a factor of 2.6, either way. The ground state's own program gives the stresses. Our own scripts fit the elastic constants to them, and apply the published formulas."}, "caution": "Some of these results are doubtful; see the notes after them.", "values": {"longitudinal_sound_speed_of_a_polycrystal_in_km/s": 1.59, "shear_sound_speed_of_a_polycrystal_in_km/s": 1.02, "Debye_mean_of_the_sound_speeds_in_km/s": 0.78, "highest_sound_speed_in_any_direction_in_km/s": 3.1, "lowest_sound_speed_in_any_direction_in_km/s": 0.5, "acoustic_impedance_of_a_polycrystal_in_MRayl": 7.4, "Debye_temperature_from_the_elastic_constants_in_K": 65, "least_lattice_thermal_conductivity_at_300_K_by_Cahill's_model_in_W/(m_K)": 0.16, "lattice_thermal_conductivity_at_300_K_by_Slack's_formula_in_W/(m_K)": 0.5}, "structure": {"cell": {"a": 8.1, "b": 4.527, "c": 9.925}, "sites": [["I", "8f", 0, 0.156, 0.1205]], "relaxed_in": "revTPSS", "starting_structure": "a measured one from the Crystallography Open Database"}, "notes_on_the_results": {"notes": ["Sound, from the elastic constants by VASP's revTPSS: in a polycrystal 1.59 km/s lengthwise and 1.02 in shear, from a bulk modulus of 5.2 GPa, a shear modulus of 4.9 GPa and a density of 4.63 g/cm³. Its acoustic impedance is 7.4 MRayl.", "The three waves' speeds in km/s are 0.74, 0.58 and 0.50 along a; 2.16, 1.83 and 0.74 along b; 2.83, 2.16 and 0.50 along c. Over all directions they range from 0.50 to 3.10.", "Debye temperature: 65 K, from a mean speed of 0.78 km/s, which is over the single crystal's directions and weights the slowest waves most.", "Cahill's model gives 0.16 W/(m K) at 300 K for the conductivity that its lattice would have as a glass, which is roughly the least that it could have.", "Slack's formula gives 0.46 W/(m K) at 300 K, for 4 atoms in the primitive cell and a Grüneisen parameter of 1.10, which is only guessed from Poisson's ratio, 0.15. No scattering of phonons was calculated.", "Its strongest bonds join up in one direction at most, so the forces between its chains, molecules, ions or lone atoms set most of its speeds. Vibrations, which are left out, would soften those forces. Cahill's model counts every atom, and so can be too high for a crystal of stiff molecules. revTPSS has no long-range dispersion forces, so any speed that rests on contacts between neutral layers, chains or molecules is unsure."], "on_the_method": {"caveats": ["Its strongest bonds join up in one direction at most, so the forces between its chains, molecules, ions or lone atoms set most of its speeds. Vibrations, which are left out, would soften those forces. Cahill's model counts every atom, and so can be too high for a crystal of stiff molecules. revTPSS has no long-range dispersion forces, so any speed that rests on contacts between neutral layers, chains or molecules is unsure."]}}, "run_times": {"this_calculation": ["The learned potential PET-OMat, finite-difference Hessian to precondition DFT's relaxation, 7 runs (4 atoms): 11 to 18 s each on 4 vCPUs (Intel Xeon), summing to 1.8 min.", "VASP, revTPSS relaxation in a fixed cell for the elastic constants, 6 runs (4 atoms, 147 k-points): from 65 s (2 steps) to 1.7 min (4 steps) on 16 vCPUs, summing to 8.2 min.", "VASP, revTPSS relaxation in a fixed cell for the elastic constants (4 atoms, 147 k-points, 2 steps): 64 s on 4 vCPUs (Intel Xeon).", "Together these used 2.4 vCPU-hours."]}}